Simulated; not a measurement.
{"formula": "Mg3TiPt4", "space_group": "P4/mmm", "property": "magnetic moments under pressure", "method": {"name": "r²SCAN, from cells of slightly less and more volume with the shape and atoms relaxed, at 0 K", "program": "dft", "known_error": "In our tests of r²SCAN on three strongly magnetic metals, the net moment's fall with pressure was within 12% of the measured one in two of them, but three times too small in YFe₂, and in 29 crystals whose d ln m/d ln V was 1 or more, another meta-GGA found no magnetic order in half, and typically differed by a factor of two in the rest."}, "notes": ["The values leave out spin–orbit coupling.", "The remaining notes are on the crystal's structure and ground state.", "r²SCAN can give a metal moments that are too large, or that the real one lacks, and can choose the wrong order."], "caution": "Some of these results are doubtful; see the notes after them.", "values": {"log_moment_slope_with_log_volume": null, "hydrostatic_bulk_modulus_GPa": 145}, "structure": {"cell": {"a": 2.944, "c": 14.304}, "sites": [["Mg", "1a", 0, 0, 0], ["Mg", "2g", 0, 0, 0.2461], ["Ti", "1b", 0, 0, 0.5], ["Pt", "2h", 0.5, 0.5, 0.1236], ["Pt", "2h", 0.5, 0.5, 0.3774]], "relaxed_in": "r²SCAN", "starting_structure": "a calculated one from the Alexandria database"}, "ground_state": {"method": "r²SCAN", "program": "dft", "energy_above_hull_meV_per_atom": 10, "magnetic_order": "ferromagnetic", "kind_of_order_is_decided_in_this_method": false}, "notes_on_the_results": {"notes": ["With 2% less and more volume (steps of 0.02 in ln V), and the shape and atoms relaxed, in the same magnetic order, the pressure changes by +3.04 and −2.75 GPa, which is a bulk modulus of 145 GPa. Each 1% of volume changes a by 0.32% and c by 0.36%.", "The integral of the spin density's size, which is 0.10 μB per atom, changes by +0.52% when squeezed and by −1.13% when stretched. Those make no single slope, as where the spin state changes. The squeezed side alone gives a d ln m/d ln V of −0.26 and the stretched side −0.57, and neither counts as a result.", "The remaining notes are on the crystal's structure and ground state.", "The magnetic order is undecided, since the lowest states are too close to rank with confidence."]}, "run_times": {"this_property": ["r²SCAN relaxation in a fixed cell, 7 runs (8 atoms, 864 k-points, spin-polarised): from 15 s (3 steps) to 34 s (4 steps) on 16 vCPUs (AMD EPYC), summing to 2.5 min."]}}